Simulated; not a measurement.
{"formula": "Ce2Hf2O5S2", "space_group": "I4/mmm", "property": "refractive index and optical absorption", "method": {"name": "r²SCAN by independent particles, moved to HSE06's gap, without excitons, local fields, phonons or spin–orbit coupling", "program": "dft", "known_error": "We have no test on magnets, and in our tests on 54 other crystals with direct gaps over 1.2 eV, it missed the refractive index measured below the gap by 3% on average."}, "notes": ["Spin–orbit coupling, which is left out, splits a partly filled f shell, and may change the gap and this spectrum markedly.", "The onsets share the error of HSE06's gap. We have no test on such magnets, and in our tests on 44 magnetic insulators of 3d metals HSE06 missed the measured gap by 0.7 eV on average.", "Coordinates of k are in the reciprocal axes of the conventional cell.", "The remaining notes are on the crystal's structure and ground state.", "r²SCAN leaves the 4f electron of trivalent Ce at the Fermi level, which can make an insulator a metal. A partly filled 4f shell has several states in r²SCAN, and a calculation can end in one that is up to 0.1 eV per atom above the lowest.", "Beside the open 4f shell of trivalent Ce, Eu or Yb, the gap in r²SCAN usually opens at the 4f levels, and was 4 to 8 times too narrow in our tests on five oxides.", "r²SCAN can choose the wrong magnetic order, or give one to a crystal that really has none."], "caution": "Some of these results are doubtful; see the notes after them.", "values": {"refractive_index_at_long_wavelengths": 2.1, "electronic_permittivity": 4.4, "refractive_index_at_589_nm": 2.17, "refractive_index_at_589_nm_by_polarisation": {"across c": 2.2, "along c": 2.11}, "birefringence_at_long_wavelengths": 0.064, "birefringence_at_589_nm": 0.142, "abbe_number": null, "onset_of_direct_absorption_at_1_per_μm_eV": 2.49, "onset_above_band_gap_eV": 0.0, "onset_of_direct_absorption_at_10_per_μm_eV": 5.26, "direct_absorption_at_589_nm_per_μm": 0, "efficiency_of_an_ideal_solar_cell_0.5_μm_thick_by_direct_absorption_percent": 11.5}, "structure": {"cell": {"a": 3.999, "c": 24.042}, "sites": [["Ce", "4e", 0, 0, 0.3293], ["Hf", "4e", 0, 0, 0.0805], ["O", "2a", 0, 0, 0], ["O", "8g", 0, 0.5, 0.1029], ["S", "4e", 0, 0, 0.2046]], "relaxed_in": "r²SCAN", "starting_structure": "a calculated one from the Alexandria database"}, "ground_state": {"method": "r²SCAN", "program": "dft", "energy_above_hull_meV_per_atom": 0, "magnetic_order": "ferromagnetic", "kind_of_order_is_decided_in_this_method": false}, "notes_on_the_results": {"notes": ["Every transition is moved up by 2.09 eV, which makes the least direct gap 2.49 eV, as in HSE06. That is also its band gap.", "The transition across r²SCAN's least direct gap, at the zone-boundary point k = (0, 0, 1), is weak: its Kane energy 2|p|²/m is 0.15 eV, as a mean over polarisations (0.22 across c and 0.00 along c). The first transition at that point whose mean Kane energy is 1 eV or more lies 2.85 eV higher.", "Some polarisation reaches 1 per μm at 2.49 eV, and at 2.98 eV all of them do, a spread of 0.49 eV. By axis, it is first reached at 2.49 eV across c and 2.98 eV along c.", "Up to 9 eV, the mean ε₂, smoothed by 0.1 eV, has peaks of 0.56 at 2.6 eV, 0.55 at 3.1 eV, 2.9 at 6.1 eV and 2.6 at 6.9 eV.", "The mean index rises by 0.0625 from 656 to 486 nm, for an Abbe number of 18.8, which doesn't count, since the crystal absorbs at or near those wavelengths.", "Sunlight (AM1.5G) offers 6.3 mA/cm² above the band gap of 2.49 eV, of which a film 500 nm thick on a mirror, with no reflection at its front, absorbs 5.7. With only the radiative loss of a perfect absorber with that gap, a film's efficiency would be 11.5%. That is as uncertain as the absorption near the edge.", "The shift exceeds the gap that it corrects, so the strength of the absorption near the edge is uncertain. Where that absorption is strong, the index is uncertain too, even at long wavelengths. In a magnet one shift for all transitions is crude, and those within an ion's own shell, which colour many such crystals, are missing. r²SCAN misplaces the f levels of Ce, so the transitions from or to them are unreliable.", "The order of its spins splits polarisations that the given structure makes alike, so the spread of the onsets is unsure, and the birefringence may owe something to that order."]}, "run_times": {"this_property": ["HSE06 single point with band energies, with its SCF unconverged, 2 runs (11 atoms, 49 k-points, bands at 5 k-points, spin-polarised): 31 s to 2.4 min each on 16 vCPUs.", "PBEsol+U single point, 2 runs (11 atoms, 15 k-points, spin-polarised): 25 to 26 s each on 4 vCPUs (Intel Xeon).", "PBEsol+U search for the lowest filling of the orbitals (11 atoms, 15 k-points, spin-polarised, light settings): 48 s on 4 vCPUs (Intel Xeon).", "HSE06 single point with band energies (11 atoms, 49 k-points, bands at 5 k-points, spin-polarised): 4.1 min on 16 vCPUs (Intel Xeon).", "r²SCAN single point with independent-particle optics, 2 runs (11 atoms, 200 k-points, spin-polarised): 3.3 min (1 k-point for the optics, 48 empty bands) and 8.3 min (73 empty bands, k·p interpolation between the k-points) on 16 vCPUs (Intel Xeon).", "r²SCAN single point with independent-particle optics, with its SCF unconverged (11 atoms, 200 k-points, 1 k-point for the optics, 48 empty bands, spin-polarised): 7.9 min on 4 vCPUs (Intel Xeon).", "Together these used 5.6 vCPU-hours."]}}